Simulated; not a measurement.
{"formula": "ScSiTe3", "space_group": "P-31m", "property": "one free layer's structure and bands, and the energy to peel it off the crystal", "method": {"name": "r²SCAN+rVV10, with HSE06 for the gap that is marked so", "program": "dft", "known_error": "In our tests its exfoliation energies lay within the wide scatter of measurements for three crystals and 35% under the one measurement for a fourth, the gaps of 11 monolayers were on average a fifth narrower than tunnelling spectra give on a substrate (which itself narrows them), and the ionisation energies of three dichalcogenides were within 0.15 eV of the usual values on a substrate, so that with the narrow gaps their affinities came out 0.4 to 0.6 eV too large, while wide-gap BN's ionisation energy was 1.5 eV too small. Those tests were all without HSE06."}, "notes": ["The layer's other figures leave out spin–orbit coupling.", "The shortest contact between the crystal's layers is Te–Te.", "The layer was relaxed with about 14 Å of vacuum between its images, keeping its symmetry, and wasn't tested for distortions or unstable vibrations. Its cell is converged to about 0.3% by its stress, with any steps made between relaxations in fixed cells.", "The space group and the ground state are the bulk crystal's, as are the sizes of the errors in the later notes, though their warnings about the method hold for the layer too.", "The remaining notes are on the crystal's structure and ground state.", "Without spin–orbit coupling, a narrow gap in r²SCAN+rVV10 of a compound of Sb, Te, Hg or Tl can be too wide as well as too narrow.", "With spin–orbit coupling a gap in r²SCAN+rVV10 is usually too narrow, so it needn't be nearer the real one than the gap without."], "caution": "Some of these results are doubtful; see the notes after them.", "values": {"exfoliation_energy_meV_per_Å2": 16.2, "exfoliation_energy_meV_per_atom": 69, "exfoliation_energy_from_a_better_stacking_meV_per_Å2": 16.4, "layer_band_gap_eV": 0.92, "layer_gap_is_direct": false, "layer_least_direct_gap_eV": 1.3, "layer_valence_top_at": "Γ", "layer_conduction_bottom_at": "K", "layer_band_gap_hse06_eV": 1.35, "layer_band_gap_with_spin_orbit_eV": 0.67, "layer_ionisation_energy_eV": 5.66, "layer_electron_affinity_eV": 4.74, "layer_magnetic_order": "none", "layer_thickness_between_outermost_nuclei_Å": 3.72, "layer_strain_when_freed_percent": 0.0, "layer_spacing_in_the_crystal_Å": 7.16, "shortest_contact_between_layers_Å": 4.09}, "structure": {"free_layer": {"layer_group_in_its_standard_setting": "p-31m", "cell": {"a": 7.023, "b": 7.023, "gamma": 120.0}, "columns": ["element", "x", "y", "height_Å"], "atoms": [["Sc", 0.3333, 0.6667, 0.0], ["Sc", 0.6667, 0.3333, 0.0], ["Si", 0.0, 0.0, -1.142], ["Si", 0.0, 0.0, 1.142], ["Te", 0.0, 0.343, -1.858], ["Te", 0.343, 0.0, -1.858], ["Te", 0.657, 0.657, -1.858], ["Te", 0.0, 0.657, 1.858], ["Te", 0.343, 0.343, 1.858], ["Te", 0.657, 0.0, 1.858]], "relaxed_in": "r²SCAN+rVV10"}, "bulk_crystal": {"cell": {"a": 7.023, "c": 7.161}, "sites": [["Sc", "2c", "1/3", "2/3", 0], ["Si", "2e", 0, 0, 0.1596], ["Te", "6k", 0.3433, 0, 0.2591]], "relaxed_in": "r²SCAN+rVV10", "starting_structure": "a guess, made by putting other elements into another crystal's structure, and relaxing or resizing it with learned potentials"}}, "ground_state": {"method": "r²SCAN+rVV10", "program": "dft", "energy_above_hull_meV_per_atom": 0, "magnetic_order": "none"}, "notes_on_the_results": {"notes": ["By an estimate from runs of rigid layers, the crystal would gain 0.2 meV/Å² by sliding its layers to another stacking.", "Where the edges lie is less sure than the gap, since other valleys may come close.", "In HSE06, by the DFT code, at the same positions and without spin–orbit coupling, the layer's gap is 1.35 eV, indirect by 0.44 eV. The crystal's gap in HSE06 is 1.24 eV.", "In the DFT code's r²SCAN+rVV10, the layer's gap is 0.67 eV with spin–orbit coupling and 0.91 eV without."]}, "run_times": {"this_property": ["r²SCAN+rVV10 single point, 6 runs (10 atoms): from 9 s (150 k-points) to 25 s (16 k-points, cell with vacuum) on 4 vCPUs (AMD EPYC), summing to 1.8 min.", "r²SCAN+rVV10 single point, 3 runs (10 atoms, 150 k-points): 6 to 13 s each on 16 vCPUs (AMD EPYC), summing to 26 s.", "r²SCAN+rVV10 relaxation in a fixed cell, 2 runs (10 atoms, 25 k-points, cell with vacuum, 3 steps): 18 to 30 s each on 16 vCPUs (AMD EPYC).", "r²SCAN+rVV10 single point with band energies, 4 runs (10 atoms, cell with vacuum): from 7 s (16 k-points, bands at 29 k-points) to 15 s (12 k-points, bands at 22 k-points) on 16 vCPUs (AMD EPYC), summing to 51 s.", "HSE06 single point with band energies (10 atoms, 32 k-points, bands at 4 k-points, cell with vacuum): 81 s on 32 vCPUs (AMD EPYC).", "HSE06 single point with band energies (10 atoms, 4×4×4 k-mesh, bands at 4 k-points): 58 s on 16 vCPUs (AMD EPYC).", "r²SCAN+rVV10+SOC single point with band energies, 2 runs (10 atoms, 12 k-points, cell with vacuum): 94 s (bands at 9 k-points) and 2.1 min (with a search for the band edges) on 16 vCPUs (AMD EPYC).", "Together these used 2.6 vCPU-hours."]}}